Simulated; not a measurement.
{"material": "amorphous ErLaO₃ on Si", "family": "amorphous insulators on silicon, germanium and other cubic channels", "design": {"channel": "Si", "host": "La", "guest": "Er", "share": 0.5, "nitrogen": 0}, "what": "one cell of amorphous ErLaO₃", "formula": "Er19La19O57", "method": "Quenched from the melt with the learned potential PET-MAD, which also gave the vibrations, and relaxed with its cell in r²SCAN (our DFT code). The gap with vibrations is from one snapshot, so its difference from the gap at rest is noisy. A gap is at Γ. It passes over one filled level for every 20 anions, and up to as many empty ones that are spread over fewer than ten atoms. The optical permittivity is from r²SCAN in VASP.", "check_against_measurements": {"summary": "This method failed its check, against internal photoemission from one group on 12 channels and photoemission from seven groups on silicon. Between channels, a change in the insulator's conduction edge over the channel's valence edge was 0.68 eV off (root mean square), where 0.5 was allowed and predicting no change gives 0.70. A change of insulator was 0.69 eV off for electrons, against 0.64, and 0.87 for holes, against 0.92. Without silica, both were about twice as far off as predicting no change. Against internal photoemission, the conduction edges of insulators other than silica lay 0.5 eV too low on silicon, on average, and 0.5 eV too high on germanium. Barriers for holes were 0.7 eV too high on average, and Al₂O₃'s and HfO₂'s on silicon 0.9 to 2.3 eV too high. Nine of the alloy channels weren't compared, SiGe among them. The channel's gap, which the barrier for electrons subtracts, is unchecked, as are the density, the permittivity and the bonds.", "properties": {}}, "known_limit": "Where our DFT code holds a lanthanide's 4f shell in the core, it uses pslibrary's PAW files with an added f projector. That projector was set by agreement with VASP, so a repeat in VASP isn't wholly independent.", "caveats": ["The learned potential treated Er as Y. DFT has Er with its 4f shell in the core, so the edges leave out any 4f levels.", "By our own rule, a cell is partly crystallised if its cations' strongest Bragg peak is over half a perfect crystal's. Glassy ones have 0.15 to 0.4 of it, and some lie between.", "The hybrid's gaps of these glasses can miss those of real films by about 2 eV either way. Silica's is 9.9 eV against a measured 8.9 (Afanas'ev and Stesmans, 2000)."], "quench_ps": 13.8, "partly_crystallised": true, "density_g_cm3": 7.154, "optical_permittivity_zz": 3.982, "gap_ev": {"r2scan": 3.808, "hse06": 4.776, "dielectric_dependent_pbe0": 5.519, "dielectric_dependent_pbe0_with_vibrations": 5.219}, "cations": {"Er": {"anions_around": 5.789, "median_bond_angstrom": 2.231}, "La": {"anions_around": 6.526, "median_bond_angstrom": 2.49}}, "largest_force_left_ev_angstrom": 0.028, "structure_from_learned_potential": {"lattice_angstrom": [[11.677, 0.0, 0.0], [0.0, 11.677, 0.0], [0.0, 0.0, 11.677]], "sites_fractional": [["O", 0.6949, 0.4734, 0.3338], ["O", 0.8355, 0.6076, 0.672], ["La", 0.5156, 0.8637, 0.6097], ["Er", 0.1691, 0.5073, 0.85], ["Er", 0.9984, 0.2737, 0.5655], ["O", 0.5475, 0.9029, 0.3017], ["La", 0.461, 0.0896, 0.8298], ["O", 0.8452, 0.6304, 0.1651], ["Er", 0.8062, 0.7779, 0.5873], ["La", 0.7228, 0.9276, 0.8624], ["La", 0.3633, 0.609, 0.1198], ["Er", 0.7036, 0.0016, 0.3442], ["O", 0.1025, 0.3915, 0.6931], ["O", 0.6746, 0.78, 0.7338], ["Er", 0.5159, 0.8765, 0.1209], ["La", 0.078, 0.9675, 0.5655], ["La", 0.0347, 0.5735, 0.5863], ["O", 0.4312, 0.0204, 0.5146], ["O", 0.06, 0.803, 0.1063], ["O", 0.8642, 0.2183, 0.7012], ["O", 0.2079, 0.0622, 0.1761], ["La", 0.7457, 0.2871, 0.8494], ["Er", 0.1618, 0.4184, 0.3031], ["O", 0.2835, 0.3665, 0.8945], ["O", 0.5213, 0.2734, 0.9173], ["Er", 0.9525, 0.3566, 0.0762], ["O", 0.9097, 0.2128, 0.9625], ["O", 0.873, 0.2398, 0.2102], ["La", 0.2053, 0.9127, 0.0471], ["O", 0.9929, 0.7923, 0.6083], ["O", 0.4276, 0.2061, 0.3528], ["Er", 0.7806, 0.08, 0.6049], ["Er", 0.983, 0.7926, 0.8038], ["La", 0.2825, 0.7538, 0.7706], ["La", 0.0085, 0.0896, 0.8421], ["O", 0.792, 0.4363, 0.975], ["Er", 0.8169, 0.0944, 0.0878], ["O", 0.208, 0.531, 0.4615], ["O", 0.4352, 0.0461, 0.0494], ["La", 0.4695, 0.4376, 0.8232], ["La", 0.0429, 0.1234, 0.2898], ["Er", 0.554, 0.1892, 0.0808], ["La", 0.6744, 0.527, 0.1024], ["O", 0.4318, 0.8936, 0.7893], ["O", 0.5878, 0.3499, 0.1773], ["O", 0.4992, 0.3961, 0.5076], ["O", 0.1717, 0.9512, 0.3969], ["O", 0.323, 0.3979, 0.1925], ["O", 0.1972, 0.6031, 0.2203], ["O", 0.5548, 0.6907, 0.1527], ["O", 0.7648, 0.6749, 0.4391], ["O", 0.683, 0.1221, 0.959], ["O", 0.0003, 0.4713, 0.2265], ["La", 0.263, 0.2393, 0.0626], ["Er", 0.4972, 0.1964, 0.5314], ["O", 0.1045, 0.2665, 0.4067], ["O", 0.7044, 0.9202, 0.5142], ["La", 0.6967, 0.4924, 0.553], ["O", 0.6589, 0.4421, 0.7414], ["O", 0.2511, 0.6538, 0.9607], ["O", 0.6825, 0.1716, 0.4571], ["O", 0.6681, 0.1274, 0.2115], ["La", 0.5856, 0.6964, 0.3544], ["O", 0.3162, 0.7521, 0.562], ["O", 0.0984, 0.654, 0.7596], ["O", 0.0495, 0.485, 0.9835], ["O", 0.3346, 0.5557, 0.7268], ["O", 0.6867, 0.9067, 0.059], ["O", 0.9068, 0.9698, 0.9691], ["O", 0.4262, 0.5803, 0.3397], ["O", 0.8366, 0.7387, 0.9158], ["O", 0.0203, 0.6673, 0.3997], ["O", 0.2036, 0.1383, 0.8971], ["O", 0.1065, 0.1397, 0.6623], ["Er", 0.0525, 0.6154, 0.1097], ["Er", 0.3796, 0.5639, 0.5405], ["O", 0.877, 0.9544, 0.7234], ["O", 0.8984, 0.4314, 0.4943], ["O", 0.5686, 0.569, 0.9357], ["Er", 0.725, 0.2841, 0.3064], ["O", 0.5502, 0.6536, 0.5474], ["Er", 0.8787, 0.5595, 0.3395], ["Er", 0.4641, 0.3919, 0.3158], ["La", 0.1982, 0.729, 0.3733], ["Er", 0.2276, 0.2548, 0.7466], ["O", 0.9395, 0.0924, 0.4877], ["O", 0.1067, 0.2758, 0.1553], ["O", 0.1327, 0.895, 0.8309], ["O", 0.6198, 0.0664, 0.7117], ["Er", 0.7262, 0.6147, 0.8252], ["O", 0.4016, 0.2265, 0.6942], ["O", 0.8621, 0.9828, 0.2426], ["La", 0.8598, 0.8213, 0.1139], ["La", 0.3522, 0.019, 0.3322], ["O", 0.3349, 0.8206, 0.1663]]}, "structure_after_r2scan": {"lattice_angstrom": [[11.612, -0.241, 0.073], [-0.241, 11.634, 0.041], [0.073, 0.041, 11.567]], "sites_fractional": [["O", 0.7028, 0.4712, 0.3334], ["O", 0.8279, 0.6173, 0.6787], ["La", 0.5131, 0.8694, 0.6072], ["Er", 0.1623, 0.505, 0.8484], ["Er", 0.0018, 0.2745, 0.5651], ["O", 0.5501, 0.9041, 0.3072], ["La", 0.4501, 0.0908, 0.8342], ["O", 0.8545, 0.6314, 0.1667], ["Er", 0.8039, 0.7807, 0.5877], ["La", 0.7149, 0.9323, 0.8593], ["La", 0.3706, 0.6064, 0.1133], ["Er", 0.7072, 0.006, 0.345], ["O", 0.101, 0.3902, 0.693], ["O", 0.6637, 0.785, 0.7308], ["Er", 0.5181, 0.8788, 0.1295], ["La", 0.077, 0.9674, 0.5632], ["La", 0.036, 0.575, 0.5828], ["O", 0.4299, 0.0243, 0.5154], ["O", 0.0553, 0.7999, 0.0799], ["O", 0.8687, 0.2132, 0.6999], ["O", 0.2015, 0.0607, 0.17], ["La", 0.7624, 0.2933, 0.8477], ["Er", 0.1637, 0.4199, 0.2989], ["O", 0.2667, 0.3661, 0.8936], ["O", 0.4739, 0.2685, 0.9424], ["Er", 0.9582, 0.3522, 0.0819], ["O", 0.9212, 0.2099, 0.963], ["O", 0.8731, 0.2343, 0.2122], ["La", 0.2142, 0.915, 0.0417], ["O", 0.9904, 0.7902, 0.609], ["O", 0.4314, 0.21, 0.3584], ["Er", 0.7802, 0.0795, 0.6022], ["Er", 0.9759, 0.7842, 0.802], ["La", 0.2783, 0.7516, 0.771], ["La", 0.0127, 0.0835, 0.8396], ["O", 0.7909, 0.4101, 0.0037], ["Er", 0.8113, 0.0952, 0.0842], ["O", 0.213, 0.5293, 0.4602], ["O", 0.4335, 0.0418, 0.0663], ["La", 0.4634, 0.429, 0.8235], ["La", 0.0398, 0.1259, 0.2882], ["Er", 0.5535, 0.1891, 0.0855], ["La", 0.6801, 0.5252, 0.1059], ["O", 0.4283, 0.8937, 0.7964], ["O", 0.5879, 0.3464, 0.1846], ["O", 0.5017, 0.3964, 0.5105], ["O", 0.179, 0.9471, 0.3982], ["O", 0.3295, 0.4, 0.195], ["O", 0.2004, 0.5996, 0.2132], ["O", 0.5643, 0.6986, 0.1536], ["O", 0.7755, 0.6764, 0.4385], ["O", 0.6767, 0.1377, 0.9567], ["O", 0.0001, 0.4692, 0.2288], ["La", 0.2695, 0.2414, 0.0578], ["Er", 0.5015, 0.197, 0.5347], ["O", 0.1057, 0.2708, 0.4074], ["O", 0.7044, 0.9186, 0.5119], ["La", 0.6971, 0.4916, 0.5536], ["O", 0.6584, 0.4404, 0.748], ["O", 0.2567, 0.6492, 0.9538], ["O", 0.6845, 0.1725, 0.4574], ["O", 0.6664, 0.1267, 0.213], ["La", 0.5938, 0.7, 0.3576], ["O", 0.3289, 0.7472, 0.5606], ["O", 0.0912, 0.6518, 0.7631], ["O", 0.0405, 0.4905, 0.9824], ["O", 0.3321, 0.5493, 0.726], ["O", 0.685, 0.9206, 0.059], ["O", 0.8975, 0.9721, 0.9642], ["O", 0.4322, 0.5806, 0.3424], ["O", 0.8187, 0.738, 0.9136], ["O", 0.0313, 0.6667, 0.394], ["O", 0.2232, 0.129, 0.8857], ["O", 0.1082, 0.144, 0.6576], ["Er", 0.0522, 0.6156, 0.1104], ["Er", 0.3828, 0.5618, 0.5419], ["O", 0.8707, 0.9502, 0.7169], ["O", 0.9022, 0.4341, 0.4984], ["O", 0.5625, 0.5608, 0.9424], ["Er", 0.7254, 0.2832, 0.3043], ["O", 0.558, 0.6484, 0.5522], ["Er", 0.8843, 0.5606, 0.3397], ["Er", 0.4663, 0.3925, 0.3191], ["La", 0.2151, 0.7264, 0.368], ["Er", 0.2289, 0.2578, 0.7424], ["O", 0.9365, 0.092, 0.485], ["O", 0.1114, 0.2811, 0.1592], ["O", 0.1244, 0.8944, 0.8198], ["O", 0.6156, 0.0709, 0.7053], ["Er", 0.7031, 0.628, 0.8177], ["O", 0.4045, 0.234, 0.6966], ["O", 0.8594, 0.9841, 0.2374], ["La", 0.8571, 0.8222, 0.108], ["La", 0.3548, 0.0247, 0.3288], ["O", 0.336, 0.8171, 0.169]]}, "run_times": ["r²SCAN and HSE06 on the channel's crystal in our DFT code (8 atoms): 26 s on 16 vCPUs (Intel Xeon).", "melt, quench and vibrations of the glass with PET-MAD, 6 runs (95 atoms): 1,149 to 1,726 s each on 4 vCPUs (AMD EPYC).", "r²SCAN relaxation of the glass in our DFT code, 6 runs (95 atoms): 202 to 546 s each on 16 vCPUs (AMD EPYC, Intel Xeon).", "levels of the glass in our DFT code, once with HSE06 and twice with dielectric-dependent PBE0, 6 runs (95 atoms): 272 to 396 s each on 16 vCPUs (AMD EPYC).", "melt and quench of the insulator on the channel with PET-MAD, 10 runs (209 atoms): 539 to 1,199 s each on 16 vCPUs (AMD EPYC, Intel Xeon).", "r²SCAN relaxation of the stack in our DFT code, 10 runs (209 atoms): 156 to 407 s each on 16 vCPUs (AMD EPYC, Intel Xeon)."]}